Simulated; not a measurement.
{"formula": "LaBi2TaO7", "space_group": "Imma", "property": "effective masses", "method": {"name": "r²SCAN without spin–orbit coupling or phonons, as the bare bands' conductivity masses, averaged over each edge's carriers at 300 K", "program": "The DFT code and BoltzTraP2 26.3.1", "known_error": "Without spin–orbit coupling, masses in compounds of Tl, Pb, Bi, Po or At can be far off, and in our tests on two lead chalcogenides were about four times the measured ones or more."}, "notes": ["A carrier's mass is the harmonic mean over directions.", "The distance to the next band is the least at one k-point, among the states within 0.1 eV of the edge.", "Spin–orbit coupling on its heavy atoms can change the masses markedly.", "Coordinates of k are in the reciprocal axes of the conventional cell.", "The remaining notes are on the crystal's structure and ground state.", "With spin–orbit coupling a gap in r²SCAN is usually too narrow, so it needn't be nearer the real one than the gap without."], "structure": {"cell": {"a": 7.674, "b": 7.787, "c": 11.022}, "sites": [["La", "4c", 0.25, 0.25, 0.25], ["Bi", "4a", 0, 0, 0], ["Bi", "4d", 0.25, 0.25, 0.75], ["Ta", "4b", 0, 0, 0.5], ["O", "4e", 0, 0.25, 0.1284], ["O", "4e", 0, 0.25, 0.4725], ["O", "4e", 0, 0.25, 0.869], ["O", "16j", 0.1905, 0.0115, 0.6233]], "relaxed_in": "r²SCAN", "starting_structure": "a calculated one from the Materials Project"}, "values": {"electron_mass_mₑ": 0.75, "electron_masses_by_direction_mₑ": {"along a": 0.34, "along c": 1.4, "along b": 3.0}, "electron_density_of_states_mass_mₑ": 1.6, "effective_density_of_conduction_states_at_300_K_per_cm3": 4.9e+19, "conduction_bottom_at": "zone-boundary point k = (0.5, 0, 0.5)", "distance_to_the_next_conduction_band_eV": 0.1, "hole_mass_mₑ": 2.5, "hole_masses_by_direction_mₑ": {"along a": 1.5, "along b": 2.3, "along c": 17}, "hole_density_of_states_mass_mₑ": 3.3, "effective_density_of_valence_states_at_300_K_per_cm3": 1.5e+20, "valence_top_at": "Γ", "distance_to_the_next_valence_band_eV": 0.25}, "ground_state": {"method": "r²SCAN", "program": "dft", "energy_above_hull_meV_per_atom": 80, "magnetic_order": "none"}, "notes_on_the_results": {"notes": ["The remaining notes are on the crystal's structure and ground state.", "Without spin–orbit coupling, a wide gap in r²SCAN of an oxide of Bi is typically within about 10% of the measured edge of absorption."]}, "run_times": {"this_property": ["r²SCAN single point with band energies, 6 runs (22 atoms, 3×3×3 k-mesh): from 8 s (bands at 38 k-points) to 32 s (bands at 320 k-points) on 16 vCPUs (AMD EPYC), summing to 2.0 min.", "BoltzTraP2, band interpolation and Boltzmann transport (22 atoms, 4 bands, 718 irreducible k-points): 25 s on 4 vCPUs (AMD EPYC).", "Together these used 34 vCPU-minutes."]}}